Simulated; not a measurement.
{"formula": "ZrRh4Sn3", "space_group": "I4/mmm", "property": "magnetic moments under pressure", "method": {"name": "r²SCAN, from cells of slightly less and more volume with the shape and atoms relaxed, at 0 K", "program": "dft", "known_error": "In our tests of r²SCAN on three strongly magnetic metals, the net moment's fall with pressure was within 12% of the measured one in two of them, but three times too small in YFe₂, and in 29 crystals whose d ln m/d ln V was 1 or more, another meta-GGA found no magnetic order in half, and typically differed by a factor of two in the rest."}, "notes": ["The values leave out spin–orbit coupling."], "caution": "Some of these results are doubtful; see the notes after them.", "values": {"log_moment_slope_with_log_volume": 3.3, "hydrostatic_bulk_modulus_GPa": 168}, "structure": {"cell": {"a": 4.461, "c": 13.656}, "sites": [["Zr", "2a", 0, 0, 0], ["Rh", "8g", 0, 0.5, 0.1254], ["Sn", "2b", 0, 0, 0.5], ["Sn", "4e", 0, 0, 0.2491]], "relaxed_in": "r²SCAN", "starting_structure": "a calculated one from the Alexandria database"}, "ground_state": {"method": "r²SCAN", "program": "dft", "energy_above_hull_meV_per_atom": 115, "magnetic_order": "ferromagnetic", "kind_of_order_is_decided_in_this_method": false}, "notes_on_the_results": {"notes": ["With 2% less and more volume (steps of 0.02 in ln V), and the shape and atoms relaxed, in the same magnetic order, the pressure changes by +3.57 and −3.16 GPa, which is a bulk modulus of 168 GPa. Each 1% of volume changes a by 0.31% and c by 0.37%.", "The integral of the spin density's size, which is 0.12 μB per atom, changes by −6.54% when squeezed and by +6.66% when stretched, so d ln m/d ln V is 3.30. The net moment changes by −0.055 and +0.054 μB per formula unit.", "Its elastic constants didn't settle whether the structure is mechanically stable, and these results are for it with its symmetry kept.", "The remaining notes are on the crystal's structure and ground state.", "The magnetic order is undecided, since a rougher run with opposed spins, which are slight within the atomic spheres, ended near or below parallel spins and wasn't followed up. DFT often gives a metal weak moments that the real one lacks, so this one's may not be real."]}, "run_times": {"this_property": ["r²SCAN relaxation in a fixed cell, 7 runs (8 atoms, 800 k-points, spin-polarised): from 11 s (1 step) to 34 s (3 steps) on 16 vCPUs (Intel Xeon), summing to 2.3 min."]}}